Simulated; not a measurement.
{"formula": "BaSnS2", "space_group": "P2_1/c", "property": "lattice thermal conductivity", "of": {"temperature_K": 600}, "method": {"name": "the phonons' Boltzmann equation with three-phonon, four-phonon and isotope scattering, and wave-like tunnelling between branches, on forces from r²SCAN+rVV10", "program": "The DFT code, phono3py 4.13 and FourPhonon 1.3, with our own scripts for the force constants", "known_error": "In our tests near 300 K, some in PBEsol, crystals that were too anharmonic for this method or had imaginary modes came out at 0.3 to 4 times the measured value."}, "notes": ["An element's sites are numbered in the order in which the structure lists them.", "Wavevectors q are in the reciprocal axes of the conventional cell.", "The values leave out spin–orbit coupling.", "The remaining notes are on the crystal's structure and ground state.", "The gap in r²SCAN+rVV10 is typically 20 to 30% too narrow, by our tests."], "caution": "Some of these results are doubtful; see the notes after them.", "structure": {"cell": {"a": 6.102, "b": 12.155, "c": 6.262, "beta": 97.26}, "sites": [["Ba", "4e", 0.063, 0.1188, 0.2594], ["Sn", "4e", 0.4527, 0.6317, 0.6979], ["S", "4e", 0.1311, 0.125, 0.7669], ["S", "4e", 0.4221, 0.6605, 0.1061]], "relaxed_in": "r²SCAN+rVV10", "starting_structure": "a measured one from the Crystallography Open Database"}, "values": {"conductivity_W_per_m_K": null}, "ground_state": {"method": "r²SCAN+rVV10", "program": "dft", "energy_above_hull_meV_per_atom": 0, "magnetic_order": "none"}, "notes_on_the_results": {"notes": ["The conductivity isn't settled, since in displacements as large as thermal motion's at 600 K the cubic forces are 31.7% of the harmonic ones, and we trust force constants of the lattice at rest only up to 30%. Its phonons' widths are on average 5.2% of their frequencies. The fitted force constants give no imaginary phonon.", "The solution itself came to 0.72 W/(m K), as a mean over directions. That and the figures below may be far off, and count as no values. In our tests, crystals that were too anharmonic mostly came out at 0.4 to 0.9 times their measured conductivities, but CuI at 4 times. The force constants were fitted to the forces in 86 randomly displaced supercells, with Born charges found by perturbation theory with r²SCAN.", "By direction, the solution came to 0.89 W/(m K) along a, 0.47 along b and 0.82 along c, and its principal values are 0.47, 0.69 and 0.98. The lowest lies along b.", "The heat capacity is 1.42 MJ/(m³ K). In displacements as large as classical thermal motion's, the cubic forces are 32% of the harmonic ones. The strongest bonds set that figure, which says little of a loosely held atom. Over all the modes, most of which carry little heat, the phonons' widths are on average 5.2% of their frequencies. Four-phonon collisions make 13% of the scattering of those that carry the heat.", "Half of the heat is carried by phonons below 37 cm⁻¹, and nine tenths below 107, in a spectrum that reaches 308 and whose widest gap runs from 128 to 163. Half is carried by free paths of over 6.3 nm, in modes that hold 1.7% of the heat capacity. Half is carried by phonons that are faster than 1.5 km/s, and half by those that live longer than 3.9 ps. These medians follow whichever modes still carry the heat, so more scattering can raise them. Those figures are of the mean over directions. In the worst one, half of the heat is carried by modes that hold 0.52% of the heat capacity, and the carriers' velocities have a median component that way of 0.95 km/s, and their lifetimes a median of 4.4 ps. In the best, those are 0.97%, 1.3 km/s and 4.1 ps.", "By frequency, in steps of 25 cm⁻¹ from zero, the shares of the heat are 32, 34, 14, 9, 4, 0, 0, 0 and 2%, with 5% above 225. By branch, counted from the lowest at each wavevector, the first 6 carry 22, 17, 10, 4, 6 and 7%, and the other 42 together 36%.", "These are the 8 modes with the largest shares of the heat on this mesh of 495 wavevectors, each with its number of equivalent wavevectors, its frequency, speed and lifetime, and their joint share: branch 3 at q = (1/11, 0, 0), ×2, 20 cm⁻¹, 4.0 km/s, 16 ps, 2.6%; branch 1 at q = (0, 0, 1/9), ×2, 9 cm⁻¹, 1.6 km/s, 58 ps, 1.9%; branch 2 at q = (0, 1/5, 0), ×2, 10 cm⁻¹, 1.9 km/s, 45 ps, 1.9%; branch 1 at q = (1/11, 1/5, 0), ×4, 12 cm⁻¹, 1.6 km/s, 32 ps, 1.7%; branch 4 at q = (1/11, 0, −1/9), ×2, 30 cm⁻¹, 4.0 km/s, 9.5 ps, 1.7%; branch 1 at q = (1/11, 0, 0), ×2, 8 cm⁻¹, 1.8 km/s, 46 ps, 1.6%; branch 2 at q = (0, 0, 1/9), ×2, 10 cm⁻¹, 1.8 km/s, 36 ps, 1.5%; branch 3 at q = (0, 0, 1/9), ×2, 25 cm⁻¹, 4.0 km/s, 6.2 ps, 1.3%. The modes nearest Γ also stand for the longer waves that the mesh misses, so their shares, and those of the lowest frequencies, depend on the mesh.", "It would be 13% higher without four-phonon scattering, the same with one isotope of each element, and 2% lower by relaxation times, which treat every collision as resisting the flow. Tunnelling between modes gives 21% of it, or 0.15 W/(m K), which is left out of the shares of the heat above. Our own correction for the longest sound waves, which phono3py's mesh samples poorly, gives 9% of the conductivity. In grains of 100 nm, whose walls scatter every phonon, it is 0.64 W/(m K), or 89% as much. Of the heat in those grains, tunnelling aside, half is carried below 42 cm⁻¹ and nine tenths below 114, and the lowest three branches carry 43%. With the bulk crystal's tunnelling, the conductivity within such a grain is 0.79 W/(m K) along a, 0.42 along b and 0.74 along c. Tunnelling isn't calculated again for the mean values without four-phonon scattering, with one isotope of each element and in grains, but is held at 0.15 W/(m K).", "By the fitted force constants, the lowest optical mode at Γ is 24 cm⁻¹, with 59% of its kinetic energy on Ba, 24% on Sn and 18% on S (13% on S2); and the lowest mode of the waves that double the cell, at q = (0, 1/2, 0), is 18 cm⁻¹, with 43% of its kinetic energy on Ba, 38% on Sn and 19% on S (11% on S2). Under 40 cm⁻¹ the fit can be off by tens of cm⁻¹, and can hide a weak instability.", "At 600 K its phonons are strongly damped. Heat then also shifts their frequencies, which is left out, and can change the value by a third or more.", "A separate calculation of its harmonic spectrum, by frozen waves, found no imaginary mode at its own wavevectors."]}, "run_times": {"this_property": ["Drawing of randomly displaced supercells: 1 s on 4 vCPUs (Intel Xeon).", "r²SCAN+rVV10 single point, 90 runs: from 12 s (48 atoms, 6 k-points) to 65 s (80 atoms, 8 k-points) on 16 vCPUs (AMD EPYC), summing to 32 min.", "r²SCAN DFPT permittivity and Born charges with their ground state (16 atoms, 40 k-points, further k-points of its own for the field's response): 41 s on 16 vCPUs (AMD EPYC).", "phono3py and FourPhonon, phonon Boltzmann transport with three-phonon scattering and randomly sampled four-phonon processes, after a fit of force constants to given forces (16 atoms, 495 three-phonon q-points): 8.9 min on 16 vCPUs (Intel Xeon).", "Together these used 11 vCPU-hours."]}}